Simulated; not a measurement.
{"formula": "SrMgAg2", "space_group": "P6_3/mmc", "property": "Bader charges", "method": {"name": "r²SCAN, with Bader's analysis of the density", "program": "our DFT code", "known_error": "In our tests on over 100 crystals, our DFT code's and VASP's mean charges of an element differed by 0.01 e in the median, and by about 0.3 e at most, in perchlorates, where our DFT code's match a calculation with all the electrons."}, "notes": ["A Bader charge is not an oxidation state: in a salt it's usually smaller, and in an alloy it also counts how the atoms share the space.", "Our own script averages the atoms' charges, and gives any maximum of the density on a bond between two like atoms of a non-metal or metalloid to those atoms.", "Electrons between the atoms, as in an electride, count as an atom's unless the density has a maximum there."], "values": {"mean_charges_e": {"Sr": 1.37, "Mg": 1.34, "Ag": -1.36}, "mean_basin_volumes_Å3": {"Sr": 22.4, "Mg": 10.4, "Ag": 35.8}}, "structure": {"cell": {"a": 4.755, "c": 10.668}, "sites": [["Sr", "2c", "1/3", "2/3", 0.25], ["Mg", "2a", 0, 0, 0], ["Ag", "4f", "1/3", "2/3", 0.5524]], "relaxed_in": "r²SCAN", "starting_structure": "a calculated one from the Alexandria database"}, "ground_state": {"method": "r²SCAN", "program": "our DFT code", "energy_above_hull_meV_per_atom": 17, "magnetic_order": "none"}, "run_times": {"this_property": ["Our DFT code, r²SCAN single point with Bader charges (8 atoms, 605 k-points): 16 s on 4 vCPUs (AMD EPYC)."]}}